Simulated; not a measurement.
{"material": "amorphous Ga₂Zr₂O₇ on InGaAs₂", "family": "amorphous insulators on silicon, germanium and other cubic channels", "design": {"channel": "InGaAs2", "host": "Ga", "guest": "Zr", "share": 0.5, "nitrogen": 0}, "what": "one periodic stack of amorphous Ga₂Zr₂O₇ and InGaAs₂(001), with two interfaces", "formula": "Ga52In24Zr28As40O110", "method": "A stack is periodic, with two abrupt interfaces on InGaAs₂(001), and has no native oxide, interlayer, hydrogen or fixed charge. Both of the channel's faces end in Ga and In. The insulator has just enough extra anions to take the electrons of the faces' cut bonds. The channel is an unstrained, ordered cell of eight atoms, and not a random alloy. The insulator was melted and quenched between the faces by the learned potential PET-MAD, with every mass set to 25 u, under restraints that keep the channel whole, its back bonds free of anions, the anions apart and the film unpolarised. Then r²SCAN relaxed it for up to about eight steps at one k-point, with the channel's inner planes held, and lined up the two sides by the potentials at their atoms. The insulator's edges are medians over 6 cells of the glass alone, which PET-MAD quenched and r²SCAN relaxed. They are from PBE0 with 1/ε∞ of exact exchange, in one snapshot of PET-MAD's zero-point and 300 K vibrations. The channel's edges are HSE06's at r²SCAN's lattice, with the valence edge raised as spin–orbit coupling raises r²SCAN's. The code is our DFT code, but for the channel's lattice and spin–orbit shift and the glass's ε∞, which are VASP's.", "check_against_measurements": {"summary": "This method failed its check, against internal photoemission from one group on 12 channels and photoemission from seven groups on silicon. Between channels, a change in the insulator's conduction edge over the channel's valence edge was 0.68 eV off (root mean square), where 0.5 was allowed and predicting no change gives 0.70. A change of insulator was 0.69 eV off for electrons, against 0.64, and 0.87 for holes, against 0.92. Without silica, both were about twice as far off as predicting no change. Against internal photoemission, the conduction edges of insulators other than silica lay 0.5 eV too low on silicon, on average, and 0.5 eV too high on germanium. Barriers for holes were 0.7 eV too high on average, and Al₂O₃'s and HfO₂'s on silicon 0.9 to 2.3 eV too high. Nine of the alloy channels weren't compared, SiGe among them. The channel's gap, which the barrier for electrons subtracts, is unchecked, as are the density, the permittivity and the bonds.", "properties": {}}, "caveats": ["The potential feels no long-range field, and it sets where the ions near the interface end up, and so the interface's dipole. Melting eight pairs again in r²SCAN moved their mean barriers by up to 0.7 eV, and the standard errors leave that out.", "A stack has a gap if r²SCAN gives it over 0.3 eV at its one k-point. The others are averaged in, and the mean is unsound if they are the majority.", "By our own rule, a cell is partly crystallised if its cations' strongest Bragg peak is over half a perfect crystal's. Glassy ones have 0.15 to 0.4 of it, and some lie between.", "The hybrid's gaps of these glasses can miss those of real films by about 2 eV either way. Silica's is 9.9 eV against a measured 8.9 (Afanas'ev and Stesmans, 2000)."], "this_stack": {"electron_barrier_ev": 2.131, "hole_barrier_ev": 2.995, "r2scan_gap_at_one_k_point_ev": 1.465}, "mean_of_all_stacks": {"electron_barrier_ev": 2.18, "hole_barrier_ev": 2.948, "percent_with_a_gap": 100.0}, "partly_crystallised": false, "strongest_bragg_peak_of_the_cations": 0.209, "mean_atom_of_the_channel_faces": {"bonds_to_insulator_anions": 2.125, "bonds_to_insulator_cations": 0.125, "bonds_along_the_face": 0.0, "share_with_under_four_bonds": 0.0}, "largest_force_left_ev_angstrom": 0.067, "quench_ps": 14.4, "structure_from_learned_potential": {"lattice_angstrom": [[11.782, 0.0, 0.0], [0.0, 11.782, 0.0], [0.0, 0.0, 33.532]], "sites_fractional": [["Ga", 0.9944, 0.9884, 0.4395], ["In", 0.2369, 0.2151, 0.4427], ["Ga", 0.0035, 0.5035, 0.439], ["In", 0.2772, 0.7713, 0.4373], ["Ga", 0.4943, 0.9979, 0.4328], ["In", 0.7967, 0.2762, 0.4495], ["Ga", 0.4575, 0.4421, 0.4406], ["In", 0.7951, 0.7626, 0.4437], ["As", 0.1139, 0.363, 0.3996], ["As", 0.3797, 0.1229, 0.3912], ["As", 0.1151, 0.8701, 0.3953], ["As", 0.3828, 0.6123, 0.398], ["As", 0.6154, 0.3556, 0.4013], ["As", 0.8827, 0.1251, 0.3982], ["As", 0.6207, 0.8579, 0.3998], ["As", 0.8928, 0.6265, 0.3931], ["Ga", 0.9971, 0.248, 0.3523], ["In", 0.2452, 0.9956, 0.35], ["Ga", 0.0017, 0.7511, 0.3497], ["In", 0.2437, 0.4956, 0.353], ["Ga", 0.5023, 0.2481, 0.3514], ["In", 0.7438, 0.9963, 0.3541], ["Ga", 0.5008, 0.7413, 0.3534], ["In", 0.7422, 0.4948, 0.3547], ["As", 0.1151, 0.125, 0.3074], ["As", 0.385, 0.375, 0.3074], ["As", 0.1151, 0.625, 0.3074], ["As", 0.385, 0.875, 0.3074], ["As", 0.6151, 0.125, 0.3074], ["As", 0.885, 0.375, 0.3074], ["As", 0.6151, 0.625, 0.3074], ["As", 0.885, 0.875, 0.3074], ["Ga", 0.0, 0.0, 0.2635], ["In", 0.25, 0.25, 0.2635], ["Ga", 0.0, 0.5, 0.2635], ["In", 0.25, 0.75, 0.2635], ["Ga", 0.5, 0.0, 0.2635], ["In", 0.75, 0.25, 0.2635], ["Ga", 0.5, 0.5, 0.2635], ["In", 0.75, 0.75, 0.2635], ["As", 0.1151, 0.375, 0.2196], ["As", 0.385, 0.125, 0.2196], ["As", 0.1151, 0.875, 0.2196], ["As", 0.385, 0.625, 0.2196], ["As", 0.6151, 0.375, 0.2196], ["As", 0.885, 0.125, 0.2196], ["As", 0.6151, 0.875, 0.2196], ["As", 0.885, 0.625, 0.2196], ["Ga", 0.0, 0.25, 0.1757], ["In", 0.25, 0.0, 0.1757], ["Ga", 0.0, 0.75, 0.1757], ["In", 0.25, 0.5, 0.1757], ["Ga", 0.5, 0.25, 0.1757], ["In", 0.75, 0.0, 0.1757], ["Ga", 0.5, 0.75, 0.1757], ["In", 0.75, 0.5, 0.1757], ["As", 0.1151, 0.125, 0.1318], ["As", 0.385, 0.375, 0.1318], ["As", 0.1151, 0.625, 0.1318], ["As", 0.385, 0.875, 0.1318], ["As", 0.6151, 0.125, 0.1318], ["As", 0.885, 0.375, 0.1318], ["As", 0.6151, 0.625, 0.1318], ["As", 0.885, 0.875, 0.1318], ["Ga", 0.0026, 0.0008, 0.0866], ["In", 0.2504, 0.25, 0.0876], ["Ga", 0.0038, 0.5046, 0.0873], ["In", 0.2524, 0.7423, 0.0855], ["Ga", 0.5102, 0.9908, 0.0918], ["In", 0.7623, 0.2414, 0.0877], ["Ga", 0.5046, 0.4992, 0.0886], ["In", 0.7523, 0.7485, 0.0857], ["As", 0.1366, 0.3959, 0.0432], ["As", 0.4037, 0.1213, 0.0517], ["As", 0.116, 0.8737, 0.0419], ["As", 0.399, 0.6215, 0.0413], ["As", 0.6346, 0.3821, 0.0472], ["As", 0.9076, 0.1358, 0.04], ["As", 0.6235, 0.8868, 0.0437], ["As", 0.8932, 0.628, 0.0415], ["Ga", 0.0191, 0.2905, 0.9979], ["In", 0.2906, 0.9754, 0.0115], ["Ga", 0.9842, 0.7696, 0.9952], ["In", 0.3086, 0.4675, 0.9948], ["Ga", 0.5341, 0.2398, 0.0108], ["In", 0.7567, 0.021, 0.0002], ["Ga", 0.5053, 0.7633, 0.0005], ["In", 0.7865, 0.4755, 0.0], ["Zr", 0.3269, 0.2842, 0.5242], ["O", 0.3347, 0.6424, 0.8319], ["O", 0.0386, 0.175, 0.7411], ["O", 0.6471, 0.1402, 0.6951], ["Ga", 0.3787, 0.125, 0.7708], ["O", 0.051, 0.5674, 0.4873], ["O", 0.4326, 0.4044, 0.8515], ["O", 0.5893, 0.1263, 0.6184], ["Zr", 0.8697, 0.8468, 0.5341], ["O", 0.0109, 0.1739, 0.6641], ["O", 0.4515, 0.2386, 0.6628], ["O", 0.4084, 0.4312, 0.6324], ["O", 0.961, 0.8752, 0.8945], ["Ga", 0.466, 0.6084, 0.7511], ["O", 0.5359, 0.7454, 0.7331], ["Zr", 0.5226, 0.9784, 0.8332], ["Zr", 0.6692, 0.2515, 0.6491], ["O", 0.0662, 0.0123, 0.8242], ["O", 0.1676, 0.6438, 0.7157], ["O", 0.2358, 0.1732, 0.6405], ["O", 0.767, 0.0317, 0.9372], ["Ga", 0.6722, 0.726, 0.6085], ["O", 0.037, 0.4279, 0.6212], ["O", 0.0278, 0.1323, 0.897], ["O", 0.9177, 0.4494, 0.5478], ["O", 0.291, 0.8134, 0.693], ["O", 0.0365, 0.78, 0.5498], ["O", 0.9695, 0.3332, 0.7884], ["O", 0.8976, 0.3576, 0.9736], ["Ga", 0.394, 0.8299, 0.6075], ["O", 0.7289, 0.5212, 0.944], ["O", 0.7038, 0.9242, 0.5242], ["Zr", 0.3136, 0.9638, 0.5137], ["Zr", 0.0591, 0.5352, 0.6732], ["O", 0.3064, 0.047, 0.9529], ["O", 0.4803, 0.9663, 0.5308], ["Zr", 0.6405, 0.1819, 0.7525], ["O", 0.3847, 0.8494, 0.9796], ["O", 0.5985, 0.7117, 0.9638], ["O", 0.9632, 0.673, 0.6859], ["O", 0.345, 0.3565, 0.4667], ["O", 0.1447, 0.3009, 0.5147], ["O", 0.1751, 0.9052, 0.9011], ["O", 0.4088, 0.5602, 0.5555], ["Ga", 0.9773, 0.2846, 0.6281], ["Ga", 0.944, 0.2986, 0.7339], ["O", 0.5564, 0.5819, 0.799], ["Zr", 0.1943, 0.6869, 0.785], ["O", 0.8203, 0.2773, 0.6203], ["O", 0.4035, 0.306, 0.9885], ["O", 0.0839, 0.8169, 0.7583], ["O", 0.1184, 0.7758, 0.8327], ["O", 0.4176, 0.9712, 0.7816], ["Ga", 0.0167, 0.8693, 0.8045], ["O", 0.3307, 0.1328, 0.4935], ["Ga", 0.3365, 0.2855, 0.6216], ["Zr", 0.5613, 0.5344, 0.5312], ["Zr", 0.0735, 0.18, 0.8005], ["O", 0.5342, 0.5266, 0.4752], ["O", 0.4166, 0.5609, 0.7002], ["O", 0.2222, 0.7845, 0.496], ["Ga", 0.3007, 0.6503, 0.6794], ["Ga", 0.8273, 0.723, 0.8607], ["O", 0.1089, 0.5461, 0.7919], ["O", 0.4881, 0.2025, 0.9093], ["O", 0.133, 0.7474, 0.6367], ["O", 0.6226, 0.3443, 0.5979], ["O", 0.7337, 0.5926, 0.8735], ["O", 0.7439, 0.2911, 0.8897], ["O", 0.6223, 0.5803, 0.6005], ["Ga", 0.853, 0.7818, 0.6834], ["O", 0.874, 0.1411, 0.8211], ["Zr", 0.0349, 0.4791, 0.8381], ["O", 0.9871, 0.4083, 0.8993], ["O", 0.2715, 0.24, 0.8904], ["O", 0.1962, 0.0702, 0.5485], ["Zr", 0.66, 0.1555, 0.9132], ["Ga", 0.5778, 0.8417, 0.5416], ["O", 0.2191, 0.5302, 0.6533], ["Zr", 0.1012, 0.7237, 0.8947], ["O", 0.7849, 0.8392, 0.7279], ["O", 0.7444, 0.7899, 0.9013], ["O", 0.8606, 0.8666, 0.822], ["O", 0.8308, 0.6847, 0.5006], ["O", 0.1516, 0.2571, 0.9609], ["O", 0.0479, 0.7117, 0.9505], ["O", 0.4396, 0.4433, 0.7603], ["O", 0.7939, 0.2656, 0.7489], ["O", 0.6645, 0.1794, 0.542], ["O", 0.3736, 0.9169, 0.4583], ["O", 0.3649, 0.6888, 0.628], ["O", 0.3506, 0.7221, 0.7627], ["Zr", 0.3279, 0.212, 0.9457], ["O", 0.59, 0.6992, 0.5263], ["Zr", 0.0978, 0.2779, 0.9016], ["Ga", 0.7834, 0.0101, 0.8229], ["Ga", 0.4111, 0.2537, 0.8624], ["O", 0.556, 0.8193, 0.8267], ["O", 0.8696, 0.4412, 0.4608], ["Ga", 0.5634, 0.4672, 0.6291], ["O", 0.3709, 0.9785, 0.6274], ["O", 0.902, 0.8894, 0.4693], ["O", 0.5375, 0.9301, 0.6948], ["O", 0.1584, 0.5549, 0.8755], ["O", 0.9588, 0.6395, 0.8653], ["O", 0.1082, 0.9786, 0.6113], ["Ga", 0.6476, 0.8195, 0.7068], ["Zr", 0.0342, 0.1311, 0.5271], ["O", 0.9845, 0.4074, 0.7005], ["O", 0.6074, 0.3967, 0.6772], ["O", 0.1122, 0.3091, 0.841], ["O", 0.0869, 0.0846, 0.4706], ["Zr", 0.8087, 0.2996, 0.813], ["O", 0.4811, 0.3458, 0.5355], ["Zr", 0.4064, 0.8687, 0.732], ["O", 0.6281, 0.1641, 0.9754], ["O", 0.5948, 0.085, 0.4611], ["Ga", 0.0247, 0.0218, 0.655], ["O", 0.4377, 0.9445, 0.8838], ["O", 0.5017, 0.6334, 0.8885], ["Zr", 0.3314, 0.8822, 0.9213], ["O", 0.2271, 0.1596, 0.7729], ["O", 0.6384, 0.3168, 0.8023], ["Zr", 0.8175, 0.4474, 0.8996], ["O", 0.7106, 0.7474, 0.6613], ["O", 0.3527, 0.0615, 0.7126], ["Zr", 0.1942, 0.1532, 0.7052], ["Ga", 0.6447, 0.655, 0.9166], ["Ga", 0.5219, 0.4267, 0.8064], ["O", 0.4797, 0.2291, 0.7462], ["Zr", 0.4791, 0.0682, 0.6633], ["Ga", 0.8361, 0.8916, 0.9274], ["Ga", 0.1211, 0.6799, 0.517], ["O", 0.7936, 0.7817, 0.581], ["O", 0.2795, 0.8604, 0.5696], ["O", 0.1603, 0.5743, 0.5586], ["O", 0.8706, 0.8706, 0.9807], ["O", 0.9416, 0.0026, 0.5434], ["O", 0.437, 0.1468, 0.8248], ["O", 0.857, 0.4432, 0.8386], ["Zr", 0.4205, 0.3764, 0.7038], ["O", 0.2676, 0.3112, 0.7053], ["O", 0.9967, 0.2495, 0.5732], ["Ga", 0.246, 0.0573, 0.602], ["O", 0.2801, 0.7141, 0.9123], ["O", 0.1345, 0.9899, 0.6949], ["O", 0.7185, 0.4404, 0.5268], ["Ga", 0.5397, 0.2305, 0.5708], ["O", 0.6703, 0.0456, 0.8639], ["Ga", 0.6266, 0.0551, 0.5115], ["Ga", 0.0588, 0.9904, 0.8803], ["Ga", 0.8453, 0.5296, 0.5066], ["Zr", 0.3337, 0.5615, 0.8876], ["Zr", 0.8007, 0.3083, 0.5542], ["Zr", 0.298, 0.5469, 0.5962], ["Zr", 0.0834, 0.412, 0.556], ["Ga", 0.4915, 0.6828, 0.835], ["O", 0.9546, 0.8902, 0.6675], ["O", 0.3129, 0.4543, 0.9343], ["O", 0.6628, 0.0441, 0.7871], ["O", 0.3866, 0.1882, 0.579], ["O", 0.2509, 0.3702, 0.5806], ["O", 0.5495, 0.828, 0.5966], ["Ga", 0.128, 0.8313, 0.5913], ["O", 0.8699, 0.2272, 0.507], ["Zr", 0.1075, 0.8086, 0.6933]]}, "structure_after_r2scan": {"lattice_angstrom": [[11.782, 0.0, 0.0], [0.0, 11.782, 0.0], [0.0, 0.0, 33.532]], "sites_fractional": [["Ga", 0.9844, 0.9911, 0.4386], ["In", 0.2281, 0.2186, 0.4411], ["Ga", 0.9948, 0.5094, 0.4385], ["In", 0.2706, 0.7745, 0.4373], ["Ga", 0.4834, 0.0031, 0.4319], ["In", 0.7869, 0.2815, 0.4478], ["Ga", 0.4486, 0.4455, 0.4398], ["In", 0.7845, 0.7655, 0.4415], ["As", 0.105, 0.3655, 0.3994], ["As", 0.3733, 0.1287, 0.3901], ["As", 0.109, 0.8717, 0.3953], ["As", 0.3779, 0.6163, 0.3976], ["As", 0.6095, 0.3578, 0.401], ["As", 0.8762, 0.1296, 0.3973], ["As", 0.6117, 0.8604, 0.3998], ["As", 0.8876, 0.6305, 0.3918], ["Ga", 0.9951, 0.247, 0.3519], ["In", 0.243, 0.9943, 0.3502], ["Ga", 0.0012, 0.7513, 0.3493], ["In", 0.241, 0.4944, 0.3534], ["Ga", 0.5013, 0.2483, 0.3508], ["In", 0.7413, 0.9954, 0.3544], ["Ga", 0.4976, 0.7414, 0.3528], ["In", 0.7403, 0.4939, 0.3548], ["As", 0.1151, 0.125, 0.3074], ["As", 0.385, 0.375, 0.3074], ["As", 0.1151, 0.625, 0.3074], ["As", 0.385, 0.875, 0.3074], ["As", 0.6151, 0.125, 0.3074], ["As", 0.885, 0.375, 0.3074], ["As", 0.6151, 0.625, 0.3074], ["As", 0.885, 0.875, 0.3074], ["Ga", 0.0, 0.0, 0.2635], ["In", 0.25, 0.25, 0.2635], ["Ga", 0.0, 0.5, 0.2635], ["In", 0.25, 0.75, 0.2635], ["Ga", 0.5, 0.0, 0.2635], ["In", 0.75, 0.25, 0.2635], ["Ga", 0.5, 0.5, 0.2635], ["In", 0.75, 0.75, 0.2635], ["As", 0.1151, 0.375, 0.2196], ["As", 0.385, 0.125, 0.2196], ["As", 0.1151, 0.875, 0.2196], ["As", 0.385, 0.625, 0.2196], ["As", 0.6151, 0.375, 0.2196], ["As", 0.885, 0.125, 0.2196], ["As", 0.6151, 0.875, 0.2196], ["As", 0.885, 0.625, 0.2196], ["Ga", 0.0, 0.25, 0.1757], ["In", 0.25, 0.0, 0.1757], ["Ga", 0.0, 0.75, 0.1757], ["In", 0.25, 0.5, 0.1757], ["Ga", 0.5, 0.25, 0.1757], ["In", 0.75, 0.0, 0.1757], ["Ga", 0.5, 0.75, 0.1757], ["In", 0.75, 0.5, 0.1757], ["As", 0.1151, 0.125, 0.1318], ["As", 0.385, 0.375, 0.1318], ["As", 0.1151, 0.625, 0.1318], ["As", 0.385, 0.875, 0.1318], ["As", 0.6151, 0.125, 0.1318], ["As", 0.885, 0.375, 0.1318], ["As", 0.6151, 0.625, 0.1318], ["As", 0.885, 0.875, 0.1318], ["Ga", 0.0007, 0.0007, 0.0863], ["In", 0.2484, 0.2516, 0.0877], ["Ga", 0.0014, 0.5056, 0.087], ["In", 0.2487, 0.7449, 0.0855], ["Ga", 0.5069, 0.9939, 0.0907], ["In", 0.7583, 0.2447, 0.0872], ["Ga", 0.5025, 0.5008, 0.0883], ["In", 0.7484, 0.7513, 0.0853], ["As", 0.1325, 0.3948, 0.0428], ["As", 0.3968, 0.1216, 0.0497], ["As", 0.108, 0.8709, 0.0404], ["As", 0.3936, 0.6222, 0.0413], ["As", 0.6276, 0.3816, 0.0456], ["As", 0.9023, 0.135, 0.0395], ["As", 0.6175, 0.8879, 0.0417], ["As", 0.8864, 0.6267, 0.0406], ["Ga", 0.0111, 0.2878, 0.9986], ["In", 0.282, 0.9743, 0.0102], ["Ga", 0.9693, 0.7698, 0.9936], ["In", 0.2999, 0.4698, 0.9942], ["Ga", 0.5227, 0.2429, 0.0083], ["In", 0.749, 0.0251, 0.9982], ["Ga", 0.495, 0.7645, 0.9993], ["In", 0.7802, 0.4737, 0.998], ["Zr", 0.3111, 0.2931, 0.523], ["O", 0.3115, 0.6492, 0.8291], ["O", 0.0144, 0.1846, 0.7397], ["O", 0.6207, 0.1492, 0.6941], ["Ga", 0.3546, 0.1318, 0.7691], ["O", 0.052, 0.5728, 0.4846], ["O", 0.4103, 0.4118, 0.85], ["O", 0.5687, 0.1367, 0.6176], ["Zr", 0.8543, 0.8518, 0.532], ["O", 0.9916, 0.1782, 0.6621], ["O", 0.4253, 0.2478, 0.6612], ["O", 0.3893, 0.4397, 0.6296], ["O", 0.9409, 0.8753, 0.8914], ["Ga", 0.4437, 0.6154, 0.7489], ["O", 0.5119, 0.7509, 0.7297], ["Zr", 0.4988, 0.9858, 0.8313], ["Zr", 0.6514, 0.2595, 0.6484], ["O", 0.0451, 0.014, 0.8223], ["O", 0.146, 0.6496, 0.7133], ["O", 0.213, 0.1803, 0.6381], ["O", 0.7525, 0.0347, 0.9345], ["Ga", 0.6535, 0.7319, 0.6066], ["O", 0.0172, 0.4333, 0.6194], ["O", 0.0133, 0.1353, 0.8943], ["O", 0.9014, 0.456, 0.5452], ["O", 0.2686, 0.821, 0.6904], ["O", 0.0206, 0.7864, 0.5479], ["O", 0.9472, 0.3372, 0.7888], ["O", 0.893, 0.3553, 0.9731], ["Ga", 0.3769, 0.8389, 0.6064], ["O", 0.7173, 0.5203, 0.9423], ["O", 0.6891, 0.9305, 0.5216], ["Zr", 0.2987, 0.9699, 0.5127], ["Zr", 0.0391, 0.5409, 0.6718], ["O", 0.2896, 0.0458, 0.9513], ["O", 0.4657, 0.9733, 0.529], ["Zr", 0.6162, 0.1916, 0.7519], ["O", 0.3739, 0.8488, 0.9773], ["O", 0.5843, 0.7092, 0.9619], ["O", 0.9414, 0.6777, 0.6844], ["O", 0.3344, 0.3604, 0.465], ["O", 0.1287, 0.3085, 0.5135], ["O", 0.1548, 0.905, 0.8997], ["O", 0.3852, 0.5687, 0.5506], ["Ga", 0.9585, 0.2903, 0.6269], ["Ga", 0.9193, 0.3093, 0.7341], ["O", 0.5331, 0.5906, 0.7969], ["Zr", 0.1726, 0.6893, 0.7839], ["O", 0.8017, 0.2819, 0.6186], ["O", 0.3931, 0.3095, 0.9846], ["O", 0.0602, 0.8191, 0.7564], ["O", 0.0951, 0.7781, 0.8305], ["O", 0.3949, 0.9789, 0.7793], ["Ga", 0.9939, 0.8721, 0.8029], ["O", 0.3143, 0.1397, 0.4923], ["Ga", 0.3152, 0.2922, 0.6198], ["Zr", 0.5426, 0.5402, 0.5304], ["Zr", 0.0491, 0.1829, 0.7994], ["O", 0.527, 0.5306, 0.4737], ["O", 0.3923, 0.5667, 0.6983], ["O", 0.2091, 0.794, 0.495], ["Ga", 0.2782, 0.6578, 0.6772], ["Ga", 0.8084, 0.7291, 0.859], ["O", 0.0872, 0.5484, 0.7892], ["O", 0.4736, 0.2039, 0.9064], ["O", 0.1108, 0.7523, 0.6357], ["O", 0.6037, 0.3527, 0.5977], ["O", 0.7122, 0.5989, 0.8712], ["O", 0.728, 0.2948, 0.8829], ["O", 0.6003, 0.587, 0.5987], ["Ga", 0.8314, 0.7862, 0.6826], ["O", 0.8528, 0.1435, 0.818], ["Zr", 0.014, 0.4781, 0.8352], ["O", 0.9657, 0.4091, 0.8956], ["O", 0.2554, 0.2482, 0.89], ["O", 0.18, 0.0765, 0.5476], ["Zr", 0.6451, 0.1599, 0.9108], ["Ga", 0.564, 0.8482, 0.5399], ["O", 0.1976, 0.5376, 0.6506], ["Zr", 0.0808, 0.7242, 0.8928], ["O", 0.7621, 0.8458, 0.7264], ["O", 0.7234, 0.7963, 0.8989], ["O", 0.8369, 0.8692, 0.8194], ["O", 0.8184, 0.6885, 0.4981], ["O", 0.1395, 0.2564, 0.9593], ["O", 0.0271, 0.7112, 0.948], ["O", 0.4166, 0.4507, 0.7587], ["O", 0.7692, 0.2748, 0.7484], ["O", 0.6479, 0.1873, 0.5411], ["O", 0.361, 0.9234, 0.4572], ["O", 0.3471, 0.697, 0.6261], ["O", 0.3273, 0.7293, 0.7601], ["Zr", 0.3113, 0.2109, 0.9449], ["O", 0.5742, 0.7053, 0.5244], ["Zr", 0.0803, 0.2819, 0.9008], ["Ga", 0.7608, 0.0139, 0.8206], ["Ga", 0.3932, 0.2601, 0.8614], ["O", 0.5325, 0.8277, 0.8226], ["O", 0.8589, 0.4474, 0.4592], ["Ga", 0.5439, 0.4748, 0.6289], ["O", 0.354, 0.9879, 0.6254], ["O", 0.8903, 0.8916, 0.4672], ["O", 0.5139, 0.9365, 0.693], ["O", 0.1389, 0.5542, 0.8725], ["O", 0.937, 0.6405, 0.8636], ["O", 0.0874, 0.9833, 0.6097], ["Ga", 0.6249, 0.8269, 0.705], ["Zr", 0.0204, 0.1368, 0.5255], ["O", 0.9608, 0.4123, 0.6984], ["O", 0.5856, 0.4028, 0.6764], ["O", 0.0941, 0.3095, 0.8395], ["O", 0.0747, 0.0886, 0.4697], ["Zr", 0.7827, 0.3037, 0.8142], ["O", 0.4657, 0.355, 0.5343], ["Zr", 0.3829, 0.8751, 0.7302], ["O", 0.6175, 0.1706, 0.9721], ["O", 0.5821, 0.0925, 0.4599], ["Ga", 0.0032, 0.0261, 0.6536], ["O", 0.4122, 0.9465, 0.8807], ["O", 0.4801, 0.6426, 0.8857], ["Zr", 0.3122, 0.8811, 0.9198], ["O", 0.2022, 0.1623, 0.7704], ["O", 0.6138, 0.3249, 0.8007], ["Zr", 0.7985, 0.4549, 0.8959], ["O", 0.6895, 0.7547, 0.6594], ["O", 0.3287, 0.0692, 0.7103], ["Zr", 0.1687, 0.1606, 0.704], ["Ga", 0.6237, 0.6613, 0.9134], ["Ga", 0.4989, 0.4359, 0.8048], ["O", 0.4544, 0.2362, 0.744], ["Zr", 0.4579, 0.0786, 0.6631], ["Ga", 0.8188, 0.8932, 0.9257], ["Ga", 0.109, 0.6871, 0.516], ["O", 0.7738, 0.7871, 0.5782], ["O", 0.2613, 0.8672, 0.5685], ["O", 0.1419, 0.5817, 0.5582], ["O", 0.8569, 0.8725, 0.9785], ["O", 0.9262, 0.0083, 0.5402], ["O", 0.4146, 0.1546, 0.8227], ["O", 0.8335, 0.4524, 0.8348], ["Zr", 0.3952, 0.3832, 0.7025], ["O", 0.2417, 0.3195, 0.7029], ["O", 0.9767, 0.2567, 0.5713], ["Ga", 0.2253, 0.0621, 0.6012], ["O", 0.2582, 0.7157, 0.9097], ["O", 0.1125, 0.9961, 0.6933], ["O", 0.701, 0.4445, 0.5255], ["Ga", 0.5229, 0.2389, 0.5701], ["O", 0.6493, 0.0493, 0.8617], ["Ga", 0.6114, 0.0624, 0.5106], ["Ga", 0.0404, 0.9914, 0.8786], ["Ga", 0.8233, 0.5334, 0.5048], ["Zr", 0.3127, 0.563, 0.8853], ["Zr", 0.7861, 0.3123, 0.5527], ["Zr", 0.2827, 0.5555, 0.5944], ["Zr", 0.0662, 0.4197, 0.5549], ["Ga", 0.4674, 0.6923, 0.8325], ["O", 0.9325, 0.8953, 0.6663], ["O", 0.2954, 0.467, 0.9337], ["O", 0.6401, 0.0522, 0.7851], ["O", 0.3692, 0.1981, 0.5768], ["O", 0.2329, 0.3787, 0.579], ["O", 0.5317, 0.8342, 0.5946], ["Ga", 0.1101, 0.8358, 0.5902], ["O", 0.8547, 0.2328, 0.5052], ["Zr", 0.0853, 0.8147, 0.6922]]}, "definitions": "The barrier for holes is the channel's valence edge less the insulator's, and that for electrons is the insulator's conduction edge less the channel's. By our own rule, the glass's valence edge passes over one filled level for every 20 anions, which in oxides usually puts it 0.2 to 0.7 eV under the highest, and with nitrogen can put it further. Its conduction edge passes over up to as many empty levels that are spread over fewer than ten atoms.", "run_times": ["r²SCAN and HSE06 on the channel's crystal in our DFT code (8 atoms): 279 s on 16 vCPUs (AMD EPYC).", "melt, quench and vibrations of the glass with PET-MAD, 6 runs (110 atoms): 1,661 to 1,994 s each on 4 vCPUs (AMD EPYC).", "r²SCAN relaxation of the glass in our DFT code, 6 runs (110 atoms): 145 to 671 s each on 16 vCPUs (AMD EPYC, Intel Xeon).", "levels of the glass in our DFT code, once with HSE06 and twice with dielectric-dependent PBE0, 6 runs (110 atoms): 253 to 833 s each on 16 vCPUs (AMD EPYC, Intel Xeon).", "melt and quench of the insulator on the channel with PET-MAD, 10 runs (254 atoms): 651 to 1,298 s each on 16 vCPUs (AMD EPYC, Intel Xeon).", "r²SCAN relaxation of the stack in our DFT code, 10 runs (254 atoms): 235 to 556 s each on 16 vCPUs (AMD EPYC, Intel Xeon)."]}